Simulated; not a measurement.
{"formula": "Rb3Sc2F9", "space_group": "R-3c", "property": "refractive index and optical absorption", "method": {"name": "r²SCAN by independent particles, moved to HSE06's gap, without excitons, local fields, phonons or spin–orbit coupling", "program": "dft", "known_error": "In our tests on 54 crystals with direct gaps over 1.2 eV, it missed the refractive index measured below the gap by 3% on average, while Abbe numbers were about a quarter too high, and absorption near the edge was often only half the measured."}, "notes": ["The onsets rest on HSE06's gap, which is too narrow in such halides, and leave out excitons, which lower a real edge and so take back part of that error. In our tests on five, that gap lay from 1.5 eV under the measured edge of absorption to 0.3 above it.", "The remaining notes are on the crystal's structure and ground state.", "The gap of a halide in r²SCAN is typically 25 to 35% too narrow, by our tests."], "structure": {"cell": {"a": 10.672, "c": 14.231}, "sites": [["Rb", "18e", 0.338, 0, 0.25], ["Sc", "12c", 0, 0, 0.1434], ["F", "18e", 0.8604, 0, 0.25], ["F", "36f", 0.0049, 0.1676, 0.4133]], "relaxed_in": "r²SCAN", "starting_structure": "a calculated one from the Alexandria database"}, "values": {"refractive_index_at_long_wavelengths": 1.46, "electronic_permittivity": 2.14, "refractive_index_at_589_nm": 1.47, "refractive_index_at_589_nm_by_polarisation": {"across c": 1.48, "along c": 1.46}, "birefringence_at_long_wavelengths": 0.021, "birefringence_at_589_nm": 0.022, "abbe_number": 91, "onset_of_direct_absorption_at_1_per_μm_eV": 9.31, "onset_above_band_gap_eV": 0.18, "onset_of_direct_absorption_at_10_per_μm_eV": 9.47, "direct_absorption_at_589_nm_per_μm": 0, "efficiency_of_an_ideal_solar_cell_0.5_μm_thick_by_direct_absorption_percent": 0.0}, "ground_state": {"method": "r²SCAN", "program": "dft", "energy_above_hull_meV_per_atom": 35, "magnetic_order": "none"}, "notes_on_the_results": {"notes": ["Every transition is moved up by 1.69 eV, which makes the least direct gap 9.13 eV, as in HSE06. That is also its band gap.", "The transition across r²SCAN's least direct gap, at Γ, is forbidden or nearly so: its Kane energy 2|p|²/m is under 0.01 eV. The first transition at that point whose mean Kane energy is 1 eV or more lies 0.36 eV higher.", "Up to 16 eV, the mean ε₂, smoothed by 0.1 eV, has peaks of 2.0 at 9.8 eV, 2.1 at 10.4 eV and 3.2 at 12.3 eV."]}, "run_times": {"this_property": ["HSE06 single point with band energies (28 atoms, 3×3×3 k-mesh, bands at 5 k-points): 35 s on 16 vCPUs (AMD EPYC).", "r²SCAN single point with independent-particle optics (28 atoms, 50 k-points, 241 bands, k·p interpolation between the k-points): 78 s on 4 vCPUs (AMD EPYC).", "r²SCAN single point with independent-particle optics (28 atoms, 50 k-points, 1 k-point for the optics, 89 empty bands): 19 s on 4 vCPUs (AMD EPYC).", "Together these used 16 vCPU-minutes."]}}